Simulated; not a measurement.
{"film": "amorphous Ga₂O₃", "defect": "none", "method": "Plane-wave PAW DFT in VASP 6.6.1, with the potentials In_d, Ga_d_GW, Zn, O and H, at 450 eV, in a periodic amorphous cell of about 72 metal atoms, made self-consistent at the one k-point (¼, ¼, ¼). Each run begins with a rough one in PBEsol, which in a charged cell gives a BRMIX warning, as it starts from neutral atoms. Every run is a single point at a structure that r²SCAN relaxed in our DFT code, in a cell that a learned potential had quenched. The O K edge is the absorption of X-rays by one O's 1s electron, in the dipole approximation, as the mean of three polarisations. The cell is made self-consistent, without spin, with a whole 1s electron or half of one taken from that O and from the cell, in the meta-GGA r²SCAN or LAK. With that density held, the empty levels are found at four special k-points. A line's energy is its level, plus the cost in total energy of the whole hole in the same functional, plus one constant for each method, which puts crystalline ZnO's highest peak at 537.6 eV, the median of seven published spectra, which span 1.1 eV. Lines are Gaussians, 1 eV wide at half height, and there are no vibrations or excitations of a second electron. Everything is for 528 to 548 eV. The edge is where the cross-section first reaches 0.25 Mb, the mean energy is weighted by it, and a peak is a maximum that stands out by 3% of the highest. An initial-state shift is the depth of r²SCAN's 1s level with no hole, less the mean in the perfect cell. The O were drawn at random. In, Ga and Zn count as bonded to O within 2.65, 2.35 and 2.5 Å, and to H within 2.45, 2.2 and 2.25, and H to O within 1.3.", "film's_making": "The film is modelled by 8 cubic, periodic and stoichiometric cells of 180 atoms, with no surface and no hydrogen of their own. A learned potential cooled each from a melt, at 10 K/ps from 1,900 to 700 K, at no pressure. r²SCAN relaxed the cells to zero pressure, though a cube keeps a shear stress of about 1 GPa, and aged them: it put a vacancy (neutral, and +2) or a proton at each O, or a hydride beside each metal atom, relaxed, undid that and relaxed again, and kept any form that was over 0.04 eV lower with no O–O or metal–metal bond. A wider search can still find lower ones. A sputtered or ALD film isn't made so, and its structure may differ.", "known_errors": "At three sites in r²SCAN with a whole hole, a 3×3×3 mesh in place of the four k-points changed the cross-section by 1% on average, and moved the edge and peaks by at most 0.1 eV, though a faint peak can come or go. No larger cell was tried, and no second code has repeated a spectrum.", "lab_check": "Six measured peaks of crystalline β-Ga₂O₃, In₂O₃ and Mg(OH)₂ were compared with our nearest ones. On the scale that we had fixed beforehand, from the highest peaks of ZnO and MgO, r²SCAN's with a whole hole were 1.0 eV off on average, or 30% of the peaks' spacing, which misses our bar of 15%. That matched different peaks of MgO, so after seeing the spectra we set the scale here on ZnO alone. On it the miss is 0.5 eV (15%) with a whole hole in either functional, which is no fresh test. Half a hole does as well on the oxides, but gives no separate first peak in the hydroxide. The heights weren't checked, and we found no measured spectrum of a film like these or of a defect.", "series": "O K edges: perfect cells of amorphous Ga₂O₃", "cell": {"name": "cell 6", "atoms": "Ga72 O108", "side_Å": 12.91, "film's_density_g/cm³": 5.26}, "atoms": [{"O": "atom 164", "neighbours_(and_how_many_O_each_metal_has)": "Ga at 1.79 Å (4 O), Ga at 1.82 Å (5 O)", "initial-state_shift_in_r²SCAN_eV": -0.75, "cross-section_in_Mb_at_every_0.5_eV_from_528_eV": {"r²SCAN, whole hole": "0.00 0.00 0.00 0.00 0.00 0.01 0.06 0.16 0.30 0.48 0.66 0.76 0.74 0.75 0.80 0.86 0.97 1.01 0.89 0.73 0.69 0.73 0.70 0.62 0.54 0.45 0.40 0.41 0.42 0.39 0.39 0.40 0.40 0.40 0.37 0.33 0.30 0.31 0.34 0.36 0.37"}, "peaks_in_eV_(and_Mb)": {"r²SCAN, whole hole": "536.4 (1.02), 538.6 (0.73)", "r²SCAN, half a hole": "536.7 (1.09), 538.7 (0.99)", "LAK, whole hole": "536.1 (1.02)"}, "edge_eV": {"r²SCAN, whole hole": 531.83, "r²SCAN, half a hole": 531.88, "LAK, whole hole": 531.82}, "mean_energy_eV": {"r²SCAN, whole hole": 538.56, "r²SCAN, half a hole": 538.97, "LAK, whole hole": 538.51}}, {"O": "atom 137", "neighbours_(and_how_many_O_each_metal_has)": "Ga at 1.85 Å (4 O), Ga at 1.87 Å (4 O), Ga at 1.93 Å (4 O)", "initial-state_shift_in_r²SCAN_eV": 0.36, "cross-section_in_Mb_at_every_0.5_eV_from_528_eV": {"r²SCAN, whole hole": "0.00 0.00 0.00 0.00 0.00 0.00 0.00 0.00 0.02 0.08 0.20 0.45 0.85 1.12 1.03 0.79 0.81 1.09 1.37 1.35 1.10 0.91 0.80 0.73 0.61 0.49 0.44 0.43 0.42 0.43 0.48 0.46 0.39 0.35 0.32 0.30 0.28 0.27 0.27 0.26 0.23"}, "peaks_in_eV_(and_Mb)": {"r²SCAN, whole hole": "534.6 (1.14), 537.2 (1.41), 543.1 (0.49)", "r²SCAN, half a hole": "534.7 (0.92), 537.8 (1.46), 542.8 (0.64)", "LAK, whole hole": "534.5 (1.11), 537.0 (1.36), 543.0 (0.49)"}, "edge_eV": {"r²SCAN, whole hole": 533.15, "r²SCAN, half a hole": 533.3, "LAK, whole hole": 533.13}, "mean_energy_eV": {"r²SCAN, whole hole": 538.77, "r²SCAN, half a hole": 539.37, "LAK, whole hole": 538.74}}, {"O": "atom 124", "neighbours_(and_how_many_O_each_metal_has)": "Ga at 1.86 Å (4 O), Ga at 1.88 Å (5 O), Ga at 1.95 Å (5 O)", "initial-state_shift_in_r²SCAN_eV": 0.32, "cross-section_in_Mb_at_every_0.5_eV_from_528_eV": {"r²SCAN, whole hole": "0.00 0.00 0.00 0.00 0.00 0.00 0.00 0.00 0.03 0.10 0.27 0.59 0.95 1.18 1.22 1.05 0.89 0.90 0.98 0.97 0.87 0.76 0.62 0.54 0.53 0.56 0.59 0.57 0.58 0.62 0.51 0.39 0.40 0.40 0.33 0.29 0.27 0.27 0.26 0.27 0.28"}, "peaks_in_eV_(and_Mb)": {"r²SCAN, whole hole": "534.8 (1.23), 537.2 (0.99), 542.4 (0.62)", "r²SCAN, half a hole": "538.1 (1.13), 542.1 (0.86)", "LAK, whole hole": "534.8 (1.18), 537.0 (1.01), 542.4 (0.58)"}, "edge_eV": {"r²SCAN, whole hole": 532.96, "r²SCAN, half a hole": 533.11, "LAK, whole hole": 532.9}, "mean_energy_eV": {"r²SCAN, whole hole": 538.77, "r²SCAN, half a hole": 539.3, "LAK, whole hole": 538.74}}, {"O": "atom 75", "neighbours_(and_how_many_O_each_metal_has)": "Ga at 1.79 Å (4 O), Ga at 1.87 Å (5 O), Ga at 1.99 Å (6 O)", "initial-state_shift_in_r²SCAN_eV": -0.14, "cross-section_in_Mb_at_every_0.5_eV_from_528_eV": {"r²SCAN, whole hole": "0.00 0.00 0.00 0.00 0.00 0.00 0.00 0.02 0.08 0.16 0.32 0.62 0.98 1.21 1.15 0.86 0.66 0.61 0.65 0.68 0.69 0.74 0.73 0.80 0.91 0.82 0.72 0.67 0.61 0.57 0.56 0.54 0.45 0.36 0.32 0.30 0.29 0.30 0.31 0.31 0.30"}, "peaks_in_eV_(and_Mb)": {"r²SCAN, whole hole": "534.6 (1.23), 540.0 (0.91)", "r²SCAN, half a hole": "534.9 (1.26), 540.8 (1.07)", "LAK, whole hole": "534.5 (1.12), 539.9 (0.81)"}, "edge_eV": {"r²SCAN, whole hole": 532.83, "r²SCAN, half a hole": 533.03, "LAK, whole hole": 532.77}, "mean_energy_eV": {"r²SCAN, whole hole": 539.06, "r²SCAN, half a hole": 539.6, "LAK, whole hole": 539.05}}, {"O": "atom 94", "neighbours_(and_how_many_O_each_metal_has)": "Ga at 1.83 Å (4 O), Ga at 1.89 Å (5 O), Ga at 2.01 Å (6 O)", "initial-state_shift_in_r²SCAN_eV": -0.03, "cross-section_in_Mb_at_every_0.5_eV_from_528_eV": {"r²SCAN, whole hole": "0.00 0.00 0.00 0.00 0.00 0.00 0.00 0.02 0.08 0.18 0.29 0.45 0.67 0.87 0.99 1.11 1.20 1.10 0.91 0.81 0.81 0.84 0.87 0.89 0.84 0.73 0.62 0.52 0.48 0.48 0.42 0.37 0.36 0.36 0.30 0.27 0.28 0.28 0.29 0.28 0.27"}, "peaks_in_eV_(and_Mb)": {"r²SCAN, whole hole": "536.0 (1.20), 539.5 (0.89)", "r²SCAN, half a hole": "536.3 (1.11), 538.0 (1.05), 539.9 (1.15)", "LAK, whole hole": "536.0 (1.25), 539.5 (0.87)"}, "edge_eV": {"r²SCAN, whole hole": 532.82, "r²SCAN, half a hole": 533.04, "LAK, whole hole": 532.78}, "mean_energy_eV": {"r²SCAN, whole hole": 538.85, "r²SCAN, half a hole": 539.41, "LAK, whole hole": 538.83}}, {"O": "atom 118", "neighbours_(and_how_many_O_each_metal_has)": "Ga at 1.81 Å (4 O), Ga at 1.86 Å (5 O), Ga at 2.15 Å (5 O)", "initial-state_shift_in_r²SCAN_eV": -0.55, "cross-section_in_Mb_at_every_0.5_eV_from_528_eV": {"r²SCAN, whole hole": "0.00 0.00 0.00 0.00 0.00 0.00 0.02 0.06 0.15 0.28 0.52 0.89 1.13 1.03 0.86 0.67 0.50 0.47 0.59 0.78 0.93 0.92 0.77 0.77 0.84 0.79 0.68 0.59 0.46 0.36 0.35 0.36 0.37 0.34 0.33 0.36 0.39 0.39 0.36 0.33 0.32"}, "peaks_in_eV_(and_Mb)": {"r²SCAN, whole hole": "534.0 (1.13), 538.2 (0.96), 540.0 (0.84), 546.3 (0.39)", "r²SCAN, half a hole": "534.6 (1.04), 538.1 (0.98), 540.2 (1.04), 545.9 (0.46)", "LAK, whole hole": "534.0 (1.08), 538.2 (0.89), 539.9 (0.83), 546.3 (0.38)"}, "edge_eV": {"r²SCAN, whole hole": 532.4, "r²SCAN, half a hole": 532.55, "LAK, whole hole": 532.35}, "mean_energy_eV": {"r²SCAN, whole hole": 538.88, "r²SCAN, half a hole": 539.27, "LAK, whole hole": 538.87}}, {"O": "atom 72", "neighbours_(and_how_many_O_each_metal_has)": "Ga at 1.83 Å (4 O), Ga at 1.89 Å (4 O), Ga at 1.94 Å (5 O)", "initial-state_shift_in_r²SCAN_eV": 0.42, "cross-section_in_Mb_at_every_0.5_eV_from_528_eV": {"r²SCAN, whole hole": "0.00 0.00 0.00 0.00 0.00 0.00 0.00 0.00 0.02 0.08 0.23 0.49 0.79 1.02 1.21 1.25 1.04 0.85 0.78 0.83 0.82 0.87 1.00 1.04 0.84 0.64 0.53 0.43 0.36 0.33 0.35 0.36 0.37 0.35 0.31 0.31 0.31 0.29 0.28 0.29 0.32"}, "peaks_in_eV_(and_Mb)": {"r²SCAN, whole hole": "535.3 (1.27), 539.3 (1.05)", "r²SCAN, half a hole": "535.7 (1.18), 539.5 (1.34)", "LAK, whole hole": "535.2 (1.27), 539.4 (1.01)"}, "edge_eV": {"r²SCAN, whole hole": 533.05, "r²SCAN, half a hole": 533.19, "LAK, whole hole": 533.03}, "mean_energy_eV": {"r²SCAN, whole hole": 538.8, "r²SCAN, half a hole": 539.35, "LAK, whole hole": 538.77}}, {"O": "atom 98", "neighbours_(and_how_many_O_each_metal_has)": "Ga at 1.86 Å (4 O), Ga at 1.86 Å (4 O), Ga at 1.93 Å (4 O)", "initial-state_shift_in_r²SCAN_eV": 0.57, "cross-section_in_Mb_at_every_0.5_eV_from_528_eV": {"r²SCAN, whole hole": "0.00 0.00 0.00 0.00 0.00 0.00 0.00 0.00 0.00 0.02 0.08 0.28 0.75 1.25 1.37 1.11 0.82 0.87 1.05 1.15 1.23 1.10 0.85 0.70 0.65 0.57 0.48 0.41 0.38 0.39 0.40 0.38 0.33 0.34 0.35 0.32 0.28 0.25 0.26 0.27 0.29"}, "peaks_in_eV_(and_Mb)": {"r²SCAN, whole hole": "534.9 (1.38), 538.0 (1.23)", "r²SCAN, half a hole": "535.2 (1.09), 538.2 (1.49)", "LAK, whole hole": "534.8 (1.35), 537.9 (1.18)"}, "edge_eV": {"r²SCAN, whole hole": 533.44, "r²SCAN, half a hole": 533.53, "LAK, whole hole": 533.4}, "mean_energy_eV": {"r²SCAN, whole hole": 538.78, "r²SCAN, half a hole": 539.39, "LAK, whole hole": 538.75}}], "mean_spectrum_of_those_atoms": {"cross-section_in_Mb_at_every_0.5_eV_from_528_eV": {"r²SCAN, whole hole": "0.00 0.00 0.00 0.00 0.00 0.00 0.01 0.03 0.09 0.17 0.32 0.57 0.86 1.06 1.08 0.96 0.86 0.86 0.90 0.91 0.89 0.86 0.79 0.76 0.72 0.63 0.56 0.50 0.46 0.45 0.43 0.41 0.38 0.36 0.33 0.31 0.30 0.29 0.30 0.30 0.30", "r²SCAN, half a hole": "0.00 0.00 0.00 0.00 0.00 0.00 0.02 0.04 0.08 0.15 0.26 0.43 0.64 0.85 0.97 0.95 0.91 0.93 0.97 1.01 1.06 1.05 1.02 1.01 0.97 0.89 0.80 0.70 0.64 0.62 0.58 0.54 0.50 0.45 0.40 0.38 0.36 0.35 0.35 0.34 0.34", "LAK, whole hole": "0.00 0.00 0.00 0.00 0.00 0.00 0.01 0.04 0.09 0.18 0.33 0.58 0.86 1.03 1.04 0.94 0.87 0.87 0.88 0.86 0.83 0.80 0.74 0.73 0.69 0.60 0.54 0.49 0.45 0.44 0.43 0.40 0.37 0.35 0.32 0.30 0.29 0.29 0.29 0.29 0.29"}, "peaks_in_eV_(and_Mb)": {"r²SCAN, whole hole": "534.8 (1.09), 537.3 (0.91)", "r²SCAN, half a hole": "535.1 (0.98), 538.2 (1.07)", "LAK, whole hole": "534.7 (1.05)"}, "edge_eV": {"r²SCAN, whole hole": 532.79, "r²SCAN, half a hole": 532.95, "LAK, whole hole": 532.76}, "mean_energy_eV": {"r²SCAN, whole hole": 538.81, "r²SCAN, half a hole": 539.33, "LAK, whole hole": 538.79}}, "run_times": ["r²SCAN ground state, with core levels and field gradients, in VASP (180 atoms): 647 s on 16 vCPUs (AMD EPYC).", "r²SCAN single point with a core hole, and its absorption at that density, in VASP, 8 runs (180 atoms): 2,019 to 2,572 s each on 16 vCPUs (AMD EPYC, Intel Xeon).", "r²SCAN single point with half a core hole, and its absorption at that density, in VASP, 8 runs (180 atoms): 1,131 to 4,940 s each on 16 vCPUs (AMD EPYC, Intel Xeon).", "LAK single point with a core hole, and its absorption at that density, in VASP, 8 runs (180 atoms): 1,577 to 3,523 s each on 16 vCPUs (AMD EPYC, Intel Xeon).", "LAK ground state, with core levels and field gradients, in VASP (180 atoms): 567 s on 16 vCPUs (Intel Xeon)."]}